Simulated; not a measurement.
{"formula": "SrAg2SiSe4", "space_group": "I222", "property": "infrared spectrum", "method": {"name": "r²SCAN+rVV10, from the harmonic vibrations at Γ and the Born charges, with the response to a field in r²SCAN", "program": "dft", "known_error": "In our tests of r²SCAN on 200 measured infrared and Raman lines of 41 crystals, half of the frequencies were within 1.6% and nine in ten within 7%, soft ones worst, but no intensity was compared with a measurement."}, "notes": ["By symmetry, the optical modes are 4A, seen in Raman spectra alone; and 5B1 + 6B2 + 6B3, seen in both Raman and infrared spectra.", "Only a few kinds of bond are examined in naming a mode's motion, so it may also stretch others.", "The lines are at their harmonic, transverse frequencies. Stability away from Γ wasn't calculated. Intensities are areas, averaged over directions and for a mole of the formula as it's written. A relative one has the largest as 100, and is null where symmetry forbids the line. Brackets give the direction of the field that is absorbed. Only the main shares of the kinetic energy are given.", "The remaining notes are on the crystal's structure and ground state.", "r²SCAN+rVV10 puts Cu's and Ag's filled d levels too high, so such a compound's gap is typically 0.6 to 1.1 eV too narrow, and can close."], "caution": "Some of these results are doubtful; see the notes after them.", "values": {"infrared_active_lines": 17, "strongest_line_cm-1": 405, "its_intensity_km_per_mol": 408, "total_intensity_km_per_mol": 1639, "highest_polar_longitudinal_frequency_cm-1": 428, "lines": [{"frequency_cm-1": 40, "symmetry": "B2 (∥ b)", "relative_intensity": 0, "raman_active": true, "kinetic_energy": "Se 43%, Ag 36%, Sr 20%"}, {"frequency_cm-1": 41, "symmetry": "B3 (∥ a)", "relative_intensity": 0, "raman_active": true, "kinetic_energy": "Sr 40%, Se 37%, Ag 23%"}, {"frequency_cm-1": 43, "symmetry": "B1 (∥ c)", "relative_intensity": 2, "raman_active": true, "kinetic_energy": "Ag 65%, Se 23%"}, {"frequency_cm-1": 62, "symmetry": "B3 (∥ a)", "relative_intensity": 5, "raman_active": true, "kinetic_energy": "Ag 76%, Se 15%"}, {"frequency_cm-1": 62, "symmetry": "A", "relative_intensity": null, "raman_active": true, "kinetic_energy": "Ag 99%"}, {"frequency_cm-1": 82, "symmetry": "B2 (∥ b)", "relative_intensity": 40, "raman_active": true, "kinetic_energy": "Sr 38%, Ag 31%, Se 28%", "motion": "stretches Ag–Se"}, {"frequency_cm-1": 93, "symmetry": "B2 (∥ b)", "relative_intensity": 2, "raman_active": true, "kinetic_energy": "Ag 57%, Se 24%"}, {"frequency_cm-1": 97, "symmetry": "B3 (∥ a)", "relative_intensity": 23, "raman_active": true, "kinetic_energy": "Se 56%, Sr 41%"}, {"frequency_cm-1": 112, "symmetry": "A", "relative_intensity": null, "raman_active": true, "kinetic_energy": "Se 100%", "motion": "bends SiSe₄ groups"}, {"frequency_cm-1": 113, "symmetry": "B1 (∥ c)", "relative_intensity": 32, "raman_active": true, "kinetic_energy": "Sr 68%, Se 27%"}, {"frequency_cm-1": 117, "symmetry": "B2 (∥ b)", "relative_intensity": 1, "raman_active": true, "kinetic_energy": "Se 73%"}, {"frequency_cm-1": 144, "symmetry": "B3 (∥ a)", "relative_intensity": 1, "raman_active": true, "kinetic_energy": "Se 57%, Ag 34%", "motion": "stretches Ag–Se"}, {"frequency_cm-1": 145, "symmetry": "B1 (∥ c)", "relative_intensity": 0, "raman_active": true, "kinetic_energy": "Se 96%", "motion": "turns SiSe₄ groups"}, {"frequency_cm-1": 153, "symmetry": "A", "relative_intensity": null, "raman_active": true, "kinetic_energy": "Se 100%", "motion": "bends SiSe₄ groups"}, {"frequency_cm-1": 163, "symmetry": "B1 (∥ c)", "relative_intensity": 12, "raman_active": true, "kinetic_energy": "Se 89%", "motion": "bends SiSe₄ groups"}, {"frequency_cm-1": 191, "symmetry": "B3 (∥ a)", "relative_intensity": 20, "raman_active": true, "kinetic_energy": "Se 68%, Ag 31%", "motion": "stretches Ag–Se"}, {"frequency_cm-1": 199, "symmetry": "B2 (∥ b)", "relative_intensity": 8, "raman_active": true, "kinetic_energy": "Se 65%, Ag 32%", "motion": "stretches Ag–Se"}, {"frequency_cm-1": 223, "symmetry": "A", "relative_intensity": null, "raman_active": true, "kinetic_energy": "Se 100%", "motion": "stretches Si–Se symmetrically"}, {"frequency_cm-1": 403, "symmetry": "B1 (∥ c)", "relative_intensity": 83, "raman_active": true, "kinetic_energy": "Si 84%, Se 16%", "motion": "stretches Si–Se antisymmetrically"}, {"frequency_cm-1": 405, "symmetry": "B3 (∥ a)", "relative_intensity": 100, "raman_active": true, "kinetic_energy": "Si 82%, Se 18%", "motion": "stretches Si–Se antisymmetrically"}, {"frequency_cm-1": 415, "symmetry": "B2 (∥ b)", "relative_intensity": 71, "raman_active": true, "kinetic_energy": "Si 82%, Se 18%", "motion": "stretches Si–Se antisymmetrically"}]}, "structure": {"cell": {"a": 7.057, "b": 7.105, "c": 7.842}, "sites": [["Ag", "4i", 0, 0, 0.3091], ["Sr", "2b", 0.5, 0, 0], ["Si", "2d", 0, 0.5, 0], ["Se", "8k", 0.1868, 0.3097, 0.1624]], "relaxed_in": "r²SCAN+rVV10", "starting_structure": "a calculated one, made by putting other elements into a structure from the Materials Project or the Crystallography Open Database and relaxing it with the learned potential PET-OMat"}, "ground_state": {"method": "r²SCAN+rVV10", "program": "dft", "energy_above_hull_meV_per_atom": 0, "magnetic_order": "none"}, "notes_on_the_results": {"notes": ["The second strongest line, at 403 cm⁻¹, is 83% as strong as the strongest, so a small error could make them change places.", "The Born charges, as means over directions and each element's atoms, are 1.15 for Ag, 2.71 for Sr, 2.64 for Si and −1.91 for Se. A line's dipole needn't follow from the mean Born charges, since their principal values run from 0.63 to 1.54 for Ag and from −2.57 to −1.40 for Se."]}, "run_times": {"this_property": ["r²SCAN+rVV10 finite-difference Γ-point phonons with their ground state (8 atoms, 108 k-points): 57 s on 16 vCPUs (AMD EPYC).", "r²SCAN DFPT permittivity and Born charges with their ground state (8 atoms, 108 k-points, 500-point k-mesh for the density and further k-points of its own for the field's response): 49 s on 16 vCPUs (AMD EPYC).", "Together these used 28 vCPU-minutes."]}}